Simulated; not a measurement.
{"formula": "Li2Ba2BiP", "space_group": "P-6m2", "property": "refractive index and optical absorption", "method": {"name": "r²SCAN+rVV10 by independent particles, moved to HSE06's gap, without excitons, local fields, phonons or spin–orbit coupling", "program": "dft", "known_error": "In our test on PbTe, whose gap spin–orbit coupling nearly closes, this method falsely made it a solar cell of 28% efficiency."}, "notes": ["If p, d or f levels of Bi form a band edge, spin–orbit coupling mixes them, which can brighten a weak or forbidden transition, though not one that parity forbids, and can shrink the spread between polarisations.", "The onsets share the error of HSE06's gap. In our tests on 56 compounds of Tl, Pb or Bi, HSE06 without spin–orbit coupling missed the measured gap by 0.5 eV on average, and was usually too wide.", "The remaining notes are on the crystal's structure and ground state.", "The ground state's two gaps alone don't show whether spin–orbit coupling has inverted the bands.", "Without spin–orbit coupling, the gap in r²SCAN+rVV10 of a compound of Pb, Bi or Po can be far wider than the real one, as it is in PbTe and Bi₂Te₃.", "With spin–orbit coupling a gap in r²SCAN+rVV10 is usually too narrow, unless the bands are inverted, so it needn't be nearer the real one than the gap without."], "caution": "Some of these results are doubtful; see the notes after them.", "structure": {"cell": {"a": 4.749, "c": 8.942}, "sites": [["Li", "1a", 0, 0, 0], ["Li", "1d", "1/3", "2/3", 0.5], ["Ba", "2i", "2/3", "1/3", 0.234], ["Bi", "1b", 0, 0, 0.5], ["P", "1c", "1/3", "2/3", 0]], "relaxed_in": "r²SCAN+rVV10", "starting_structure": "a calculated one from the Open Quantum Materials Database"}, "values": {"refractive_index_at_long_wavelengths": 2.94, "electronic_permittivity": 8.64, "refractive_index_at_589_nm": 3.75, "birefringence_at_long_wavelengths": 0.179, "birefringence_at_589_nm": 0.006, "abbe_number": null, "onset_of_direct_absorption_at_1_per_μm_eV": 1.47, "onset_above_band_gap_eV": 0.31, "onset_of_direct_absorption_at_10_per_μm_eV": 1.97, "direct_absorption_at_589_nm_per_μm": 19, "efficiency_of_an_ideal_solar_cell_0.5_μm_thick_by_direct_absorption_percent": 23.5}, "ground_state": {"method": "r²SCAN+rVV10", "program": "dft", "energy_above_hull_meV_per_atom": 38, "magnetic_order": "none"}, "notes_on_the_results": {"notes": ["Spin–orbit coupling takes much of HSE06's gap, so this spectrum, which lacks it, may be far from the real one.", "Every transition is moved up by 0.20 eV, which makes the least direct gap 1.19 eV, as in HSE06. The band gap in HSE06 is 1.16 eV, and without phonons nothing is absorbed between the two.", "The transition across r²SCAN+rVV10's least direct gap, at Γ, is weak: its Kane energy 2|p|²/m is 0.05 eV, as a mean over polarisations (0.07 across c and 0.00 along c). That is summed over the 2 transitions within about 0.03 eV of the lowest. The first transition at that point whose mean Kane energy is 1 eV or more lies 0.26 eV higher.", "Some polarisation reaches 1 per μm at 1.44 eV, and at 1.88 eV all of them do, a spread of 0.44 eV. By axis, it is first reached at 1.88 eV across c and 1.44 eV along c.", "Up to 8 eV, the mean ε₂, smoothed by 0.1 eV, has peaks of 12 at 2.7 eV and 9.1 at 4.3 eV.", "Light of 589 nm lies above the direct gap, so the index there is the real part of a complex one, which we haven't tested and which can change fast with the wavelength. The mean index rises by 0.1113 from 656 to 486 nm, for an Abbe number of 24.6, which doesn't count, since the crystal absorbs at or near those wavelengths.", "Sunlight (AM1.5G) offers 41.9 mA/cm² above the band gap of 1.16 eV, of which a film 500 nm thick on a mirror, with no reflection at its front, absorbs 29.7. With only the radiative loss of a perfect absorber with that gap, a film's efficiency would be 23.5%.", "Spin–orbit coupling, which is left out, narrows the least direct gap by 0.52 eV, and may move the onsets by as much. A solar cell's efficiency could be far from this one."]}, "run_times": {"this_property": ["HSE06 single point with band energies (6 atoms, 108 k-points, bands at 2 k-points): 24 s on 16 vCPUs (Intel Xeon).", "r²SCAN+rVV10 single point with independent-particle optics (6 atoms, 256 k-points, 65 bands, k·p interpolation between the k-points): 21 s on 4 vCPUs (Intel Xeon).", "r²SCAN+rVV10 single point with independent-particle optics (6 atoms, 256 k-points, 1 k-point for the optics, 21 empty bands): 12 s on 4 vCPUs (Intel Xeon).", "Together these used 8.6 vCPU-minutes."]}}